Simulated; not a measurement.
{"material": "amorphous Ho₀.₉Zr₀.₁O₁.₅₅ on 4H-SiC", "family": "amorphous insulators on GaN and silicon carbide", "design": {"channel": "4H-SiC", "host": "Ho", "guest": "Zr", "share": 0.1, "nitrogen": 0}, "what": "one cell of amorphous Ho₀.₉Zr₀.₁O₁.₅₅", "formula": "Ho34Zr4O59", "method": "Quenched from the melt with the learned potential PET-MAD, which also gave the vibrations, and relaxed with its cell in r²SCAN (our DFT code). The gap with vibrations is from one snapshot, so its difference from the gap at rest is noisy. A gap is at Γ. It passes over one filled level for every 20 anions, and up to as many empty ones that are spread over fewer than ten atoms. The optical permittivity is from r²SCAN in VASP.", "check_against_measurements": {"summary": "Barriers for holes were compared with 18 photoemission values from three groups, mostly of simple oxides on GaN. A change of insulator within one group's values was 0.63 eV off, against 1.03 eV for predicting no change, but among the metal oxides alone it was hardly better than predicting no change. Barriers for electrons failed the same check (1.6 eV off, no better than no change), and oxynitrides, the interface's own dipole and the other properties are unchecked.", "properties": {"barrier for holes": {"bar": "missed, with an error in a change of 0.63 eV, where 0.5 was allowed and predicting no change gives 1.03", "least_change_taken_as_resolved": "0.65 eV"}}, "failed": {"barrier for electrons": "an error in a change of 1.63 eV, against a bar of 0.50 and 1.60 for predicting no change"}}, "known_limit": "Against 12 measured cases on GaN and SiC, ten of this method's conduction edges were within about 0.8 eV, as often high as low. MgO's was about 3 eV too low, and that of an oxide of Al and Ti 1.5 eV too high. So a change in the barrier for electrons between insulators was no better than predicting none. Where our DFT code holds a lanthanide's 4f shell in the core, it uses pslibrary's PAW files with an added f projector. That projector was set by agreement with VASP, so a repeat in VASP isn't wholly independent.", "caveats": ["The learned potential treated Ho as Y. DFT has Ho with its 4f shell in the core, so the edges leave out any 4f levels.", "By our own rule, a cell is partly crystallised if its cations' strongest Bragg peak is over half a perfect crystal's. Glassy ones have 0.15 to 0.4 of it, and some lie between.", "The hybrid's gaps of these glasses can miss those of real films by about 2 eV either way. Silica's is 9.9 eV against a measured 8.9 (Afanas'ev and Stesmans, 2000), and MgO's barriers on GaN are 2.3 eV for holes and 0.1 for electrons, against a measured 1.2 and 2.8 (Supardan and colleagues, 2019)."], "quench_ps": 13.8, "partly_crystallised": false, "density_g_cm3": 7.869, "optical_permittivity_zz": 3.771, "gap_ev": {"r2scan": 3.809, "hse06": 4.806, "dielectric_dependent_pbe0": 5.675, "dielectric_dependent_pbe0_with_vibrations": 5.567}, "cations": {"Ho": {"anions_around": 6.0, "median_bond_angstrom": 2.256}, "Zr": {"anions_around": 5.75, "median_bond_angstrom": 2.102}}, "largest_force_left_ev_angstrom": 0.037, "structure_from_learned_potential": {"lattice_angstrom": [[11.436, 0.0, 0.0], [0.0, 11.436, 0.0], [0.0, 0.0, 11.436]], "sites_fractional": [["Ho", 0.0241, 0.9746, 0.6489], ["O", 0.2785, 0.5898, 0.4036], ["O", 0.8931, 0.4306, 0.6846], ["Zr", 0.1679, 0.7193, 0.7822], ["Ho", 0.1442, 0.8768, 0.2135], ["Ho", 0.0771, 0.4222, 0.7257], ["Ho", 0.5918, 0.9158, 0.3972], ["Ho", 0.8567, 0.6996, 0.4413], ["O", 0.9246, 0.2167, 0.3922], ["O", 0.7578, 0.3359, 0.907], ["O", 0.2392, 0.338, 0.8275], ["Ho", 0.9418, 0.635, 0.0249], ["O", 0.2533, 0.6038, 0.892], ["O", 0.0217, 0.4967, 0.9047], ["O", 0.259, 0.8321, 0.8812], ["Ho", 0.2561, 0.2069, 0.1731], ["Ho", 0.6687, 0.4625, 0.5007], ["O", 0.5609, 0.8467, 0.2115], ["Ho", 0.4475, 0.4407, 0.1958], ["Zr", 0.9466, 0.9018, 0.952], ["O", 0.0428, 0.9995, 0.8452], ["O", 0.0331, 0.7967, 0.0832], ["O", 0.2894, 0.6334, 0.6464], ["O", 0.5919, 0.3657, 0.0893], ["Ho", 0.4516, 0.9784, 0.1277], ["Ho", 0.1473, 0.6788, 0.5119], ["O", 0.1577, 0.3872, 0.5537], ["O", 0.6172, 0.0754, 0.0762], ["Ho", 0.8983, 0.4474, 0.2609], ["Ho", 0.2953, 0.9417, 0.515], ["Ho", 0.3634, 0.7152, 0.0045], ["O", 0.5234, 0.5882, 0.2808], ["Zr", 0.3859, 0.2573, 0.748], ["O", 0.1475, 0.0608, 0.243], ["Ho", 0.2029, 0.4576, 0.9927], ["Ho", 0.46, 0.2118, 0.4021], ["O", 0.5102, 0.5311, 0.5686], ["Ho", 0.8679, 0.617, 0.7255], ["O", 0.3988, 0.8914, 0.6633], ["O", 0.9962, 0.261, 0.8232], ["Ho", 0.0988, 0.2347, 0.4611], ["O", 0.0188, 0.5925, 0.3757], ["O", 0.1134, 0.3068, 0.2837], ["O", 0.4053, 0.2808, 0.5781], ["O", 0.6514, 0.0129, 0.5434], ["Ho", 0.385, 0.7169, 0.3045], ["Ho", 0.8173, 0.2678, 0.7375], ["O", 0.3171, 0.8314, 0.155], ["O", 0.7175, 0.0633, 0.3061], ["O", 0.0556, 0.6113, 0.6716], ["O", 0.7469, 0.5931, 0.8738], ["O", 0.2751, 0.1179, 0.7493], ["Ho", 0.6542, 0.7671, 0.9169], ["O", 0.7919, 0.9116, 0.8693], ["Ho", 0.9302, 0.3498, 0.99], ["Ho", 0.7625, 0.1564, 0.4788], ["O", 0.8062, 0.5241, 0.1094], ["O", 0.7855, 0.7722, 0.064], ["O", 0.0454, 0.4963, 0.1336], ["O", 0.8628, 0.0935, 0.6429], ["O", 0.767, 0.5476, 0.3471], ["O", 0.4654, 0.7877, 0.4581], ["O", 0.3431, 0.359, 0.3416], ["O", 0.5492, 0.6157, 0.015], ["O", 0.6255, 0.7835, 0.7308], ["Ho", 0.6728, 0.2194, 0.1965], ["O", 0.2993, 0.5696, 0.1493], ["Ho", 0.4747, 0.7145, 0.6306], ["Ho", 0.6809, 0.6553, 0.2019], ["O", 0.7053, 0.2982, 0.5902], ["Ho", 0.1711, 0.4913, 0.2834], ["O", 0.4244, 0.025, 0.3909], ["Ho", 0.1471, 0.1592, 0.8872], ["O", 0.3365, 0.3435, 0.066], ["O", 0.6263, 0.2986, 0.3654], ["O", 0.2083, 0.8187, 0.3843], ["Ho", 0.7443, 0.9363, 0.1616], ["O", 0.3237, 0.0939, 0.0126], ["O", 0.1416, 0.0645, 0.5295], ["Ho", 0.4856, 0.2229, 0.9966], ["O", 0.7596, 0.6164, 0.5734], ["O", 0.5046, 0.3756, 0.8601], ["O", 0.493, 0.141, 0.8226], ["Zr", 0.6359, 0.464, 0.9413], ["O", 0.8515, 0.286, 0.1604], ["O", 0.1549, 0.8333, 0.6365], ["Ho", 0.7447, 0.9251, 0.6793], ["O", 0.4874, 0.8657, 0.9632], ["O", 0.9128, 0.0101, 0.0984], ["Ho", 0.9821, 0.1555, 0.209], ["O", 0.4543, 0.1841, 0.2043], ["O", 0.9912, 0.7455, 0.857], ["Ho", 0.3848, 0.9726, 0.8278], ["O", 0.8926, 0.8339, 0.5922], ["O", 0.0894, 0.2401, 0.0543], ["Ho", 0.3407, 0.4628, 0.5306], ["O", 0.7586, 0.8046, 0.3214]]}, "structure_after_r2scan": {"lattice_angstrom": [[11.29, 0.109, 0.229], [0.109, 11.184, -0.27], [0.229, -0.27, 11.571]], "sites_fractional": [["Ho", 0.0232, 0.9775, 0.6578], ["O", 0.2788, 0.5842, 0.4131], ["O", 0.8922, 0.4344, 0.6849], ["Zr", 0.1768, 0.7182, 0.7873], ["Ho", 0.1443, 0.8871, 0.2305], ["Ho", 0.0752, 0.4165, 0.7267], ["Ho", 0.5812, 0.9134, 0.3961], ["Ho", 0.85, 0.7064, 0.4393], ["O", 0.9446, 0.1514, 0.3894], ["O", 0.7527, 0.3299, 0.8984], ["O", 0.24, 0.3353, 0.8248], ["Ho", 0.957, 0.6426, 0.0276], ["O", 0.2516, 0.6041, 0.9025], ["O", 0.0242, 0.4866, 0.9119], ["O", 0.2646, 0.8332, 0.8882], ["Ho", 0.2611, 0.2114, 0.1604], ["Ho", 0.6669, 0.4612, 0.4807], ["O", 0.5666, 0.8484, 0.2078], ["Ho", 0.4513, 0.4336, 0.2082], ["Zr", 0.9472, 0.9048, 0.9564], ["O", 0.044, 0.001, 0.8486], ["O", 0.0392, 0.8115, 0.0937], ["O", 0.293, 0.6286, 0.6529], ["O", 0.5913, 0.3668, 0.0828], ["Ho", 0.4547, 0.9805, 0.1305], ["Ho", 0.1403, 0.6825, 0.5206], ["O", 0.1564, 0.3682, 0.556], ["O", 0.6252, 0.075, 0.0743], ["Ho", 0.9081, 0.4592, 0.2479], ["Ho", 0.297, 0.9393, 0.5296], ["Ho", 0.3619, 0.7172, 0.0125], ["O", 0.5249, 0.5942, 0.2734], ["Zr", 0.3927, 0.2506, 0.7441], ["O", 0.1567, 0.0791, 0.253], ["Ho", 0.2034, 0.4552, 0.9955], ["Ho", 0.4543, 0.2105, 0.3938], ["O", 0.5072, 0.5231, 0.5589], ["Ho", 0.8632, 0.6235, 0.7157], ["O", 0.3987, 0.8823, 0.6682], ["O", 0.9908, 0.2555, 0.8148], ["Ho", 0.1186, 0.2182, 0.4391], ["O", 0.0178, 0.605, 0.3841], ["O", 0.0677, 0.3313, 0.2883], ["O", 0.4092, 0.2762, 0.5756], ["O", 0.6638, 0.9855, 0.5408], ["Ho", 0.376, 0.7147, 0.307], ["Ho", 0.814, 0.2724, 0.725], ["O", 0.3169, 0.8389, 0.1657], ["O", 0.6814, 0.0802, 0.3159], ["O", 0.0592, 0.6066, 0.6785], ["O", 0.7373, 0.5907, 0.8597], ["O", 0.2855, 0.1076, 0.7502], ["Ho", 0.6567, 0.7696, 0.9211], ["O", 0.7973, 0.9064, 0.8685], ["Ho", 0.9177, 0.3489, 0.9839], ["Ho", 0.7783, 0.126, 0.4789], ["O", 0.8169, 0.5249, 0.0956], ["O", 0.7917, 0.7779, 0.0619], ["O", 0.0579, 0.5197, 0.1371], ["O", 0.8546, 0.0865, 0.6507], ["O", 0.7675, 0.5577, 0.3375], ["O", 0.4603, 0.7838, 0.4603], ["O", 0.3107, 0.3348, 0.3353], ["O", 0.5497, 0.6226, 0.0161], ["O", 0.6194, 0.7862, 0.741], ["Ho", 0.6676, 0.2278, 0.1948], ["O", 0.303, 0.5754, 0.1635], ["Ho", 0.4841, 0.7101, 0.6271], ["Ho", 0.6821, 0.6599, 0.1963], ["O", 0.7222, 0.2932, 0.5567], ["Ho", 0.1692, 0.496, 0.2885], ["O", 0.4165, 0.0238, 0.3978], ["Ho", 0.1469, 0.1623, 0.8794], ["O", 0.3448, 0.3483, 0.0646], ["O", 0.5829, 0.3417, 0.3364], ["O", 0.204, 0.8201, 0.3931], ["Ho", 0.7441, 0.9416, 0.1698], ["O", 0.3339, 0.095, 0.0082], ["O", 0.1422, 0.0641, 0.5417], ["Ho", 0.4957, 0.2182, 0.9885], ["O", 0.7512, 0.6184, 0.568], ["O", 0.5033, 0.3738, 0.8536], ["O", 0.5062, 0.1339, 0.8144], ["Zr", 0.629, 0.4673, 0.9353], ["O", 0.8472, 0.2917, 0.165], ["O", 0.1573, 0.8346, 0.6456], ["Ho", 0.7436, 0.92, 0.6869], ["O", 0.4871, 0.8663, 0.9704], ["O", 0.9054, 0.0221, 0.1], ["Ho", 0.9842, 0.1641, 0.2049], ["O", 0.452, 0.1809, 0.1985], ["O", 0.9992, 0.7428, 0.8669], ["Ho", 0.3946, 0.9664, 0.8331], ["O", 0.8989, 0.8223, 0.6012], ["O", 0.0935, 0.2489, 0.0494], ["Ho", 0.332, 0.4605, 0.5403], ["O", 0.7601, 0.8146, 0.3194]]}, "run_times": ["r²SCAN and HSE06 on the channel's crystal in our DFT code (8 atoms): 8 s on 16 vCPUs (Intel Xeon).", "melt, quench and vibrations of the glass with PET-MAD, 6 runs (97 atoms): 1,484 to 1,736 s each on 4 vCPUs (AMD EPYC).", "r²SCAN relaxation of the glass in our DFT code, 6 runs (97 atoms): 338 to 643 s each on 16 vCPUs (AMD EPYC, Intel Xeon).", "levels of the glass in our DFT code, once with HSE06 and twice with dielectric-dependent PBE0, 6 runs (97 atoms): 226 to 425 s each on 16 vCPUs (AMD EPYC, Intel Xeon).", "melt and quench of the insulator on the channel with PET-MAD, 10 runs (272 atoms): 671 to 1,407 s each on 16 vCPUs (AMD EPYC, Intel Xeon).", "r²SCAN relaxation of the stack in our DFT code, 10 runs (368 atoms): 283 to 632 s each on 16 vCPUs (AMD EPYC, Intel Xeon)."]}